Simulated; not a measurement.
{"material": "amorphous Si₆₀B₄₀ oxide", "nominal_atomic_percent": {"B": 14.29, "O": 64.29, "Si": 21.43}, "how_its_cells_were_made": "The learned potential PET-MAD-S 1.6 cooled 6 melts of about 98 atoms (starting temperature 4300 to 4500 K) at 120 K/ps, with its pressure corrected to DFT's, to 45% of their starting temperature, and then to 300 K in a few ps. VASP, in r²SCAN+rVV10 without spin, then relaxed each glass's atoms and volume at 0 K. Springs kept the hot anions from pairing. So fast a quench leaves more disorder than a real glass has, and the composition may really crystallise or unmix.", "caution": "Some of these results are doubtful; see the notes after them.", "cells": 6, "density": {"method": "The volume that VASP's r²SCAN+rVV10 gave after the learned potential's quench.", "known_error": "It was 4% from the measured density (root mean square) in 45 oxide glasses and dense films.", "g_per_cm3": 2.1}, "thermal_conductivity": {"method": "Calculated by the harmonic theory of Allen and Feldman, in r²SCAN+rVV10 without spin, by our plane-wave PAW DFT code. That relaxed each cell's atoms again at its volume, to 0.003 eV/Å, and found its force constants by perturbation theory, at 500 eV and Γ. They were interpolated to 4×4×4 wavevectors, with the long-ranged forces of the Born charges. A mode's diffusivity sums its couplings to the others by the heat flux, and we gave that sum's delta function a Gaussian's standard deviation of 1.7 to 1.8 meV, which is four spacings of the lower half of the modes. The modes have Bose–Einstein statistics, and the structure is frozen at every temperature. Anharmonicity, the long free paths of sound waves, any electrons' heat and a film's interfaces are left out.", "known_error": "It usually reads low, and it failed its check on films. For about 55 bulk oxide glasses at room temperature, it gave a median 0.8 of the measured value, and 0.65 to 1.1 for eight in ten. About a quarter of those were measured as diffusivities, which we multiplied by our own heat capacities. For 19 oxide and nitride films the median was 0.8 too, but that range was 0.5 to 1.6, and it predicted the changes between one laboratory's films no better than assuming none. In–Zn and In–Ga–Zn oxides read 0.45 to 0.75, and no oxide of Hf or Zr could be checked. Other temperatures are nearly unchecked, and the cold values can be much lower still, as Si₃N₄'s was at 100 K.", "numerical_tests": "In tests on three to fourteen oxide cells each, other k-points, a higher cutoff or HSE06 moved the value at 300 K by under 2%. Twice the atoms moved Al₂O₃'s by 2%, and SiO₂'s by −1 ± 8%. VASP's force constants, with our own sum, agreed within 3% in two cells.", "at_300_k_w_per_m_k": 0.762, "its_standard_error_over_the_cells": 0.02, "by_cell_at_300_k_w_per_m_k": {"1": 0.715, "2": 0.72, "3": 0.764, "4": 0.809, "5": 0.777, "6": 0.785}, "thermal_diffusivity_at_300_k_mm2_per_s": 0.465, "by_temperature_w_per_m_k": {"100 K": 0.382, "150 K": 0.522, "200 K": 0.625, "250 K": 0.702, "300 K": 0.762, "400 K": 0.849, "500 K": 0.908, "600 K": 0.949}}, "minimum_thermal_conductivity": {"method": "Cahill and Pohl's formula, for comparison, with the speeds of sound from Voigt's averages of VASP's r²SCAN+rVV10 elastic constants. For those a learned potential proposed how the ions follow a strain.", "known_error": "For about 75 oxides and nitrides, the value at 300 K was a median 1.0 times the measured one, and 0.7 to 1.6 for eight in ten. Such cells' Young's moduli average about a fifth under the measured ones, so the speeds are probably a tenth low.", "longitudinal_and_transverse_speeds_km_per_s": [4.97, 2.92], "at_300_k_w_per_m_k": 0.93, "at_high_temperature_w_per_m_k": 1.0}, "thermodynamics": {"method": "Our harmonic sums over the same r²SCAN+rVV10 modes of our DFT code, at constant volume.", "known_error": "They weren't checked against measurements. They leave out anharmonicity, expansion, the glass transition and the configurational entropy.", "heat_capacity_j_per_g_k": {"100 K": 0.29, "150 K": 0.438, "200 K": 0.568, "250 K": 0.681, "300 K": 0.778, "400 K": 0.934, "500 K": 1.05, "600 K": 1.13}, "vibrational_entropy_at_300_k_j_per_k_and_mole_of_atoms": 13.9, "zero_point_energy_mev_per_atom": 114.0}, "vibrations": {"method": "Our sums over the same harmonic r²SCAN+rVV10 modes and Allen–Feldman diffusivities of our DFT code, with the cells pooled. A participation ratio is 1 where all atoms share a mode's energy equally.", "known_error": "They weren't checked against measurements. In four cells of various glasses, VASP's wavenumbers agreed within about 5 cm⁻¹ (root mean square). So small a cell describes the lowest band poorly, and overstates a localised mode's participation ratio.", "columns": ["per cent of the modes", "their mean diffusivity in mm²/s", "per cent of the conductivity at 300 K", "their mean participation ratio at Γ", "per cent of the infrared intensity at Γ, by the Born charges of every cell"], "by_wavenumber_per_cm": {"0 to 100": [7.6, 0.736, 21.3, 0.44, 0.0], "100 to 200": [10.7, 0.632, 25.1, 0.44, 0.1], "200 to 300": [9.6, 0.548, 18.0, 0.43, 0.4], "300 to 400": [10.7, 0.44, 14.5, 0.45, 2.1], "400 to 500": [9.8, 0.327, 8.6, 0.4, 6.0], "500 to 600": [6.1, 0.23, 3.1, 0.35, 3.1], "600 to 700": [7.2, 0.268, 3.5, 0.26, 3.2], "700 to 800": [6.1, 0.319, 2.8, 0.29, 2.7], "800 to 900": [4.9, 0.167, 0.9, 0.22, 4.0], "900 to 1000": [5.1, 0.099, 0.4, 0.17, 7.4], "1000 to 1100": [5.7, 0.144, 0.5, 0.15, 21.1], "1100 to 1200": [5.9, 0.21, 0.6, 0.17, 14.9], "1200 to 1300": [2.2, 0.1, 0.1, 0.09, 6.6], "1300 to 1400": [4.7, 0.284, 0.3, 0.13, 19.8], "1400 to 1500": [3.5, 0.32, 0.2, 0.13, 8.1], "1500 to 1600": [0.2, 0.223, 0.0, 0.02, 0.4], "2000 to 2100": [0.1, 0.006, 0.0, 0.02, 0.2]}}, "dielectric_response": {"method": "Perturbation theory in r²SCAN+rVV10 by our DFT code, on a shifted 2×2×2 mesh, with the ions' part from the harmonic modes at Γ. One soft mode can dominate that part in a cell, so these are medians over every cell.", "known_error": "These weren't themselves checked against measurements. In 356 oxide cells both constants were a median 2% above those of a method in VASP, whose static constant erred by about 25% against measured oxides. That one was 1.6 to 1.8 times too high for five of nine films with much La or Zr, and only 0.4 to 0.6 of the four highest measured constants, those of Nb₂O₅, SrTa₂O₆, LaLuO₃ and a bismuth borate.", "electronic_dielectric_constant": 2.14, "static_dielectric_constant": 3.62, "mean_born_charges_e": {"B": 2.22, "O": -1.56, "Si": 3.22}}, "notes_on_the_results": {"caution": ["In these cells, as last relaxed in r²SCAN+rVV10 by our DFT code, boron has only two neighbours within 2 Å at 1 of 84 sites. The learned potential's fast quench often leaves such atoms, which a real glass needn't have. In r²SCAN+rVV10, cells with them typically have a harmonic mode at 1,800 to 2,100 cm⁻¹, which cells without them lack."]}, "run_times": ["r²SCAN+rVV10 relaxation, perturbation theory with a field and Allen–Feldman sums in our DFT code, 6 runs (98 atoms): 328 to 454 s each on 16 vCPUs (AMD EPYC)."]}